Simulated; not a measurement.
{"formula": "In2GeSe", "space_group": "I-42d", "property": "point defect", "of": {"defect": "interstitial Se"}, "method": {"name": "r²SCAN+rVV10 supercell at one k-point, searched from several starting structures in PBEsol, corrected for its size, and set against HSE06's band edges", "program": "VASP 6.6.1, with our DFT code for the band edges and the permittivity, and pydefect 0.10.1 for the correction", "known_error": "This sort of defect wasn't checked systematically, but donors' levels deeper than 0.1 eV were 0.4 eV from measured ones on average, and anion vacancies' 0.6 eV; formation energies were 0.5 eV off for Schottky and Frenkel pairs, nearly all in halides, and a like calculation of neutral oxygen vacancies was 0.8 eV off."}, "notes": ["Charges from 0 to −2 were calculated, in a supercell of 48 atoms whose images lie 11.5 Å apart. There, at one mean-value k-point, away from Γ, VASP relaxed nine defect structures with PBEsol, and then, with r²SCAN+rVV10, the best at each charge that the defect held. A relaxation stops, often at its first step in the second functional, once it is predicted to gain under 4 meV more in the first or 8 meV in the second, and that gain is counted. One that runs out of steps may have up to 50 meV left. The size correction (after Kumagai and Oba) uses a static permittivity of 15.5 to 17.1 by axis, from our DFT code's perturbation theory with r²SCAN. That functional gives this crystal a direct gap of only 0.24 eV, so the permittivity is a rough one, from a coarse k-mesh that avoids the points of high symmetry.", "Only its likeliest places were calculated, so a lower one may have been missed. Only the nearest neighbours are listed, so longer bonds may be left out."], "caution": "Some of these results are doubtful; see the notes after them.", "structure": {"cell": {"a": 6.122, "c": 12.458}, "sites": [["In", "8d", 0.2283, 0.25, 0.125], ["Ge", "4a", 0, 0, 0], ["Se", "4b", 0, 0, 0.5]], "relaxed_in": "r²SCAN+rVV10", "starting_structure": "a calculated one from the Alexandria database"}, "values": {"host_band_gap_eV": 0.49, "stable_charges": [0], "further_charges_may_be_stable": true, "transition_levels": [], "formation_energy_with_fermi_level_at_valence_band_top_eV": {"0": 2.04}, "formation_energy_with_fermi_level_in_mid_gap_eV": 2.04, "growth_for_these_energies": {"favours_the_defect": "most", "chemical_potentials_from_elements_at_0_K_eV": {"Se": -1.31}, "in_equilibrium_with": ["the phases into which the crystal would decompose, in its place", "elemental In", "solid InSe from the Materials Project"]}}, "ground_state": {"method": "r²SCAN+rVV10", "program": "our DFT code", "energy_above_hull_meV_per_atom": 15, "magnetic_order": "none"}, "notes_on_the_results": {"notes": ["Aligned by the mean electrostatic potential, HSE06's valence-band top lies 0.12 eV below r²SCAN+rVV10's, and its conduction-band bottom 0.15 eV above r²SCAN+rVV10's, whose gap is 0.21 eV with the supercell's settings. Unless it is said below, a deep level stays put while those edges move, so its depth changes by that edge's shift.", "The defect is neutral at every Fermi level, with no level in the gap.", "At a charge of 0, it has 1 Ge at 2.45 Å and 2 In at 2.50 to 2.97 Å, and one Ge atom has moved 0.8 Å away from it.", "These energies put the crystal 15 meV per atom above its competing phases of other formulas, which is within the functional's error, so it is taken as level with them, which narrows the chemical potentials' range or fixes them. From its element at 0 K, whatever else that would form, it costs 1.31 eV less.", "No run was made at a positive charge, since the search stops where PBEsol shows no level of the defect's own for more holes, so such a state isn't ruled out.", "With the Fermi level at the valence-band top, the formation energy is 3.72 eV at a charge of −1 and 4.70 eV at −2. By these runs those charges are never stable, and in a larger cell the defect may not keep them.", "The remaining notes are on the crystal's structure and ground state.", "In r²SCAN+rVV10, a gap as narrow as this crystal's is often half the real one, or less."]}, "run_times": {"this_property": ["Our DFT code, r²SCAN single point, 2 runs (8 atoms): 6 s (36 k-points) and 12 s (200 k-points) on 4 vCPUs (AMD EPYC).", "Our DFT code, r²SCAN single point with band energies, 4 runs (8 atoms): from 7 s (75 k-points, bands at 4 k-points) to 19 s (5×5×5 k-mesh, bands at 70 k-points) on 4 vCPUs, summing to 47 s.", "Our DFT code, HSE06 single point with band energies, 2 runs (8 atoms, 75 k-points): 56 s (bands at 1 k-point) and 68 s (bands at 3 k-points) on 16 vCPUs (AMD EPYC).", "Our DFT code, r²SCAN DFPT permittivity and Born charges with their ground state (8 atoms, 32 k-points): 7.5 min on 4 vCPUs (Intel Xeon 6975P-C).", "Our DFT code, r²SCAN DFPT Γ-point phonons with their ground state (8 atoms, 32 k-points): 12 min on 4 vCPUs (Intel Xeon 6975P-C).", "pydefect, finite-size charge corrections, 6 runs: 2 to 3 s each on 4 vCPUs (AMD EPYC), summing to 15 s.", "Its runs, timed or not, include those on the perfect crystal, and any on an element, but not those behind its hull of competing phases."]}}